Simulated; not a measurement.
{"material": "CoAl on Ge(001)", "family": "metallic compounds on silicon and germanium", "design": {"semiconductor": "Ge", "face": "(001)", "contact": "CoAl"}, "name": "CoAl on Ge(001)", "semiconductor": "Ge", "semiconductor_face": "(001)", "contact": "CoAl", "contact_structure": "CsCl type", "contact_space_group": "Pm-3m", "spin": "none, so any magnetic order is left out", "terminating_element": null, "segregated_element": null, "method": "Periodic cells of alternating semiconductor and contact, each with two interfaces and its own orientation of the contact, which takes the strain. The learned potential PET-MAD chose each cell's endings and arrangement. Our DFT code then relaxed all but the semiconductor's middle in r²SCAN (PAW, 480 eV). A barrier joins r²SCAN's Fermi level to the bulk's HSE06 band edges through the electrostatic potential in that middle, with spin–orbit coupling in the valence edge. It and the interface energy are means of the cell's two interfaces. The interface energy is against the bulk semiconductor and the strained contact, whose strain energy is the learned potential's, at the chemical potentials given, which are in the middle of any range that is left free, and against the pure element for any added atoms. That with no reservoir has each cell at the potentials that favour it least, of those that the two crystals allow. A relaxation has settled once its forces are under 0.12 eV/Å and the next step promises under 0.03 eV, or once they are under 0.35 eV/Å and two steps have gained under 0.03 eV.", "check_against_measurements": {"summary": "This method failed its comparison with measurements on such contacts. Against published barriers of 12 compound contacts on Si and Ge, half of them sputtered nitrides and most with one reading, it was 0.30 eV off (root mean square). The difference between two contacts was 0.36 eV off, which is worse than the 0.26 eV of predicting none, and had the right sign in only 7 of 18 pairs that differ by 0.2 eV or more. Three of the nitrides, including the worst miss, had an amorphous layer at the interface, which the calculation lacks, but it fails without them too. SiGe and interface energies are unchecked. So these values are this method's, and aren't known to be a real contact's.", "properties": {}}, "known_limit": "In the comparison with measurements, six of the seven contacts on Ge whose electron barriers were calculated under 0.35 eV measure 0.49 to 0.60 eV. So a low calculated electron barrier on Ge, or a high one for holes, is probably not a real contact's.", "notes": ["every interface is clean and at 0 K; the search lets the outer 3 to 4 Å of each crystal mix, which for a reactive metal can take up most or all of the contact, as that may be only 11 Å thick", "the search is short and can miss the lowest arrangement, and the barriers have no image lowering or band bending", "the k-mesh is shifted to leave out the zone's centre, so states at a band's very edge aren't sampled; a negative barrier means that the Fermi level lies in the band, and its size is rough", "VASP supplied the band edges' small steps from the k-mesh to the true extrema, and the spin–orbit shift"], "caution": "Some of these results are doubtful; see the notes after them.", "electron_barrier_eV": 0.66, "hole_barrier_eV": -0.0, "hse06_band_gap_eV": 0.65, "interface_energy_J_per_m2": 1.2, "interface_energy_with_no_reservoir_J_per_m2": 1.33, "values_are": "means over the cells", "cells_without_a_result": 0, "barrier_standard_error_eV": 0.08, "barrier_standard_error_is": "from the 0.14 eV by which such a contact's cells usually scatter", "chemical_potentials_against_the_elements_eV": {"Ge": 0.0, "Co": -0.54, "Al": -0.54}, "cells": [{"contact_face": "(110)", "contact_strains_percent": [0.5, -5.3], "area_angstrom2": 64.4, "formula": "Al39Co42Ge67", "electron_barrier_eV": 0.55, "hole_barrier_eV": 0.11, "interface_energy_J_per_m2": 0.85, "k_mesh": [4, 4, 1], "largest_force_eV_per_angstrom": 0.021, "relaxation_settled": true, "thickest_mixed_layer_angstrom": 0.1, "contact_atoms": 81, "contact_atoms_over_3.6_angstrom_from_the_semiconductors": 51, "structure_from_the_learned_potential": {"lattice_angstrom": [[8.027, 0.0, 0.0], [0.0, 8.027, 0.0], [-0.009, 1.997, 37.579]], "species": ["Al", "Al", "Al", "Al", "Al", "Al", "Co", "Co", "Co", "Co", "Co", "Co", "Co", "Co", "Co", "Co", "Al", "Al", "Al", "Al", "Ge", "Ge", "Co", "Co", "Ge", "Ge", "Ge", "Ge", "Ge", "Ge", "Ge", "Ge", "Ge", "Ge", "Ge", "Ge", "Ge", "Ge", "Ge", "Ge", "Ge", "Ge", "Ge", "Ge", "Ge", "Ge", "Ge", "Ge", "Ge", "Ge", "Ge", "Ge", "Ge", "Ge", "Ge", "Ge", "Ge", "Ge", "Ge", "Ge", "Ge", "Ge", "Ge", "Ge", "Ge", "Ge", "Ge", "Ge", "Ge", "Ge", "Ge", "Ge", "Ge", "Ge", "Ge", "Ge", "Ge", "Ge", "Ge", "Ge", "Ge", "Ge", "Ge", "Ge", "Ge", "Ge", "Ge", "Ge", "Co", "Co", "Al", "Ge", "Al", "Al", "Al", "Al", "Co", "Co", "Co", "Co", "Co", "Co", "Co", "Co", "Co", "Co", "Al", "Al", "Al", "Al", "Al", "Al", "Al", "Al", "Al", "Al", "Al", "Al", "Co", "Co", "Co", "Co", "Co", "Co", "Al", "Al", "Al", "Al", "Al", "Al", "Co", "Co", "Co", "Co", "Co", "Co", "Al", "Al", "Al", "Al", "Al", "Al", "Co", "Co", "Co", "Co", "Co", "Co"], "cartesian_positions_angstrom": [[2.016, 6.023, -12.67], [6.029, 6.023, -12.67], [6.03, 0.676, -12.586], [2.016, 3.343, -12.587], [2.016, 0.676, -12.586], [6.029, 3.343, -12.587], [8.036, 4.697, -12.623], [4.023, 4.697, -12.622], [4.024, 7.349, -12.621], [8.037, 7.349, -12.622], [8.037, 2.01, -12.603], [4.024, 2.01, -12.602], [2.021, 4.712, -10.625], [6.034, 4.712, -10.625], [2.021, 7.333, -10.621], [6.034, 7.333, -10.621], [8.039, 3.358, -10.583], [4.026, 3.358, -10.583], [8.039, 0.663, -10.581], [4.025, 0.663, -10.581], [8.039, 6.022, -10.499], [4.026, 6.022, -10.499], [2.019, 2.009, -10.423], [6.032, 2.009, -10.423], [2.01, 3.609, -8.575], [6.023, 3.609, -8.575], [6.025, 0.414, -8.574], [2.011, 0.414, -8.574], [4.016, 3.929, -7.122], [8.029, 3.929, -7.122], [4.018, 0.093, -7.121], [8.032, 0.093, -7.121], [4.014, 6.023, -5.758], [4.014, 2.011, -5.624], [0.001, 6.023, -5.758], [0.001, 2.011, -5.624], [6.02, 2.007, -4.257], [6.02, 6.02, -4.257], [2.007, 2.007, -4.257], [2.007, 6.02, -4.257], [6.02, 4.013, -2.838], [6.02, 8.027, -2.838], [2.007, 4.013, -2.838], [2.007, 8.027, -2.838], [0.0, 0.0, -1.419], [0.0, 4.013, -1.419], [4.013, 0.0, -1.419], [4.013, 4.013, -1.419], [0.0, 2.007, 0.0], [0.0, 6.02, 0.0], [4.013, 2.007, 0.0], [4.013, 6.02, 0.0], [2.007, 6.02, 1.419], [2.007, 2.007, 1.419], [6.02, 6.02, 1.419], [6.02, 2.007, 1.419], [2.007, 8.027, 2.838], [2.007, 4.013, 2.838], [6.02, 8.027, 2.838], [6.02, 4.013, 2.838], [4.013, 4.013, 4.257], [4.013, 0.0, 4.257], [8.027, 4.013, 4.257], [8.027, 0.0, 4.257], [4.01, 6.035, 5.683], [4.01, 1.991, 5.682], [8.023, 6.034, 5.684], [8.023, 1.992, 5.683], [6.014, 1.965, 7.109], [2.003, 1.965, 7.109], [2.003, 6.055, 7.111], [6.014, 6.054, 7.111], [6.007, 4.009, 8.449], [2.004, 4.009, 8.449], [6.013, 8.023, 8.624], [2.0, 8.023, 8.625], [8.018, 4.008, 9.829], [4.004, 4.009, 9.849], [8.019, 8.02, 10.101], [4.006, 8.02, 10.102], [8.018, 2.128, 11.386], [8.018, 5.885, 11.388], [4.004, 2.12, 11.399], [4.005, 5.894, 11.401], [6.017, 2.405, 12.857], [1.989, 2.404, 12.858], [6.018, 5.609, 12.858], [1.99, 5.61, 12.858], [6.015, 4.007, 14.714], [1.999, 4.007, 14.713], [8.021, 8.021, 14.773], [4.007, 8.02, 14.773], [4.006, 2.669, 14.854], [8.02, 2.645, 14.855], [4.007, 5.347, 14.856], [8.02, 5.372, 14.856], [2.028, 1.318, 14.903], [5.987, 1.318, 14.903], [5.987, 6.697, 14.904], [2.028, 6.696, 14.904], [8.022, 4.007, 16.876], [4.008, 4.007, 16.886], [8.022, 1.329, 16.904], [8.022, 6.686, 16.904], [4.008, 1.32, 16.903], [4.008, 6.695, 16.904], [6.014, 2.674, 16.862], [2.002, 2.674, 16.862], [6.014, 5.341, 16.863], [2.002, 5.341, 16.863], [6.028, 8.021, 16.923], [1.988, 8.021, 16.922], [-0.004, 5.343, 18.899], [4.009, 5.344, 18.902], [-0.004, 8.021, 18.914], [4.009, 8.021, 18.914], [-0.004, 2.672, 18.899], [4.009, 2.671, 18.901], [6.016, 6.677, 18.918], [2.003, 6.677, 18.918], [6.015, 1.338, 18.918], [2.002, 1.338, 18.918], [6.016, 4.007, 18.9], [2.003, 4.007, 18.9], [6.017, 5.34, 20.925], [2.004, 5.34, 20.925], [6.017, 8.021, 20.925], [2.003, 8.021, 20.925], [6.017, 2.675, 20.925], [2.003, 2.675, 20.925], [4.011, 6.678, 20.927], [-0.003, 6.678, 20.926], [4.011, 1.337, 20.927], [-0.003, 1.337, 20.926], [4.011, 4.007, 20.927], [-0.003, 4.007, 20.926], [4.012, 5.343, 22.953], [-0.002, 5.343, 22.952], [4.012, 8.021, 22.936], [-0.002, 8.021, 22.935], [4.012, 2.672, 22.953], [-0.002, 2.672, 22.953], [2.005, 6.674, 22.933], [6.018, 6.674, 22.933], [2.005, 1.341, 22.933], [6.018, 1.341, 22.933], [2.006, 4.007, 22.955], [6.019, 4.007, 22.955]]}, "structure_relaxed_in_r2scan": {"lattice_angstrom": [[8.027, 0.0, 0.0], [0.0, 8.027, 0.0], [-0.016, 1.997, 37.592]], "species": ["Al", "Al", "Al", "Al", "Al", "Al", "Co", "Co", "Co", "Co", "Co", "Co", "Co", "Co", "Co", "Co", "Al", "Al", "Al", "Al", "Ge", "Ge", "Co", "Co", "Ge", "Ge", "Ge", "Ge", "Ge", "Ge", "Ge", "Ge", "Ge", "Ge", "Ge", "Ge", "Ge", "Ge", "Ge", "Ge", "Ge", "Ge", "Ge", "Ge", "Ge", "Ge", "Ge", "Ge", "Ge", "Ge", "Ge", "Ge", "Ge", "Ge", "Ge", "Ge", "Ge", "Ge", "Ge", "Ge", "Ge", "Ge", "Ge", "Ge", "Ge", "Ge", "Ge", "Ge", "Ge", "Ge", "Ge", "Ge", "Ge", "Ge", "Ge", "Ge", "Ge", "Ge", "Ge", "Ge", "Ge", "Ge", "Ge", "Ge", "Ge", "Ge", "Ge", "Ge", "Co", "Co", "Al", "Ge", "Al", "Al", "Al", "Al", "Co", "Co", "Co", "Co", "Co", "Co", "Co", "Co", "Co", "Co", "Al", "Al", "Al", "Al", "Al", "Al", "Al", "Al", "Al", "Al", "Al", "Al", "Co", "Co", "Co", "Co", "Co", "Co", "Al", "Al", "Al", "Al", "Al", "Al", "Co", "Co", "Co", "Co", "Co", "Co", "Al", "Al", "Al", "Al", "Al", "Al", "Co", "Co", "Co", "Co", "Co", "Co"], "cartesian_positions_angstrom": [[2.018, 6.022, -12.669], [6.031, 6.022, -12.669], [6.031, 0.678, -12.587], [2.018, 3.34, -12.587], [2.018, 0.678, -12.587], [6.031, 3.34, -12.587], [8.038, 4.696, -12.61], [4.024, 4.696, -12.61], [4.024, 7.348, -12.61], [8.038, 7.348, -12.61], [8.038, 2.009, -12.587], [4.024, 2.009, -12.587], [2.017, 4.709, -10.63], [6.03, 4.709, -10.63], [2.017, 7.335, -10.63], [6.03, 7.335, -10.63], [8.037, 3.359, -10.575], [4.023, 3.359, -10.574], [8.037, 0.659, -10.574], [4.023, 0.659, -10.574], [8.037, 6.022, -10.496], [4.023, 6.022, -10.496], [2.017, 2.009, -10.428], [6.03, 2.009, -10.428], [2.015, 3.591, -8.58], [6.028, 3.591, -8.58], [6.029, 0.427, -8.58], [2.015, 0.427, -8.58], [4.02, 3.935, -7.122], [8.034, 3.935, -7.122], [4.021, 0.081, -7.123], [8.035, 0.081, -7.123], [4.014, 6.021, -5.745], [4.014, 2.008, -5.629], [0.001, 6.021, -5.745], [0.001, 2.008, -5.629], [6.02, 2.007, -4.257], [6.02, 6.02, -4.257], [2.007, 2.007, -4.257], [2.007, 6.02, -4.257], [6.02, 4.013, -2.838], [6.02, 8.027, -2.838], [2.007, 4.013, -2.838], [2.007, 8.027, -2.838], [0.0, 0.0, -1.419], [0.0, 4.013, -1.419], [4.013, 0.0, -1.419], [4.013, 4.013, -1.419], [0.0, 2.007, 0.0], [0.0, 6.02, 0.0], [4.013, 2.007, 0.0], [4.013, 6.02, 0.0], [2.007, 6.02, 1.419], [2.007, 2.007, 1.419], [6.02, 6.02, 1.419], [6.02, 2.007, 1.419], [2.007, 8.027, 2.838], [2.007, 4.013, 2.838], [6.02, 8.027, 2.838], [6.02, 4.013, 2.838], [4.013, 4.013, 4.257], [4.013, 0.0, 4.257], [8.027, 4.013, 4.257], [8.027, 0.0, 4.257], [4.011, 6.035, 5.685], [4.011, 1.991, 5.685], [8.025, 6.034, 5.687], [8.025, 1.992, 5.687], [6.016, 1.969, 7.113], [2.005, 1.969, 7.113], [2.005, 6.054, 7.113], [6.016, 6.054, 7.113], [6.009, 4.011, 8.458], [2.007, 4.011, 8.459], [6.014, 8.024, 8.619], [2.003, 8.025, 8.619], [8.021, 4.01, 9.84], [4.008, 4.01, 9.863], [8.022, 8.022, 10.083], [4.008, 8.022, 10.086], [8.02, 2.121, 11.39], [8.02, 5.897, 11.391], [4.007, 2.11, 11.407], [4.007, 5.908, 11.408], [6.022, 2.412, 12.869], [1.99, 2.412, 12.869], [6.023, 5.602, 12.869], [1.99, 5.602, 12.869], [6.012, 4.007, 14.721], [2.002, 4.007, 14.721], [8.02, 8.02, 14.754], [4.007, 8.02, 14.762], [4.007, 2.663, 14.854], [8.02, 2.644, 14.857], [4.007, 5.35, 14.854], [8.02, 5.369, 14.857], [2.027, 1.316, 14.91], [5.986, 1.316, 14.91], [5.986, 6.697, 14.91], [2.028, 6.697, 14.91], [8.02, 4.006, 16.868], [4.007, 4.006, 16.875], [8.02, 1.325, 16.895], [8.02, 6.687, 16.895], [4.007, 1.318, 16.899], [4.007, 6.694, 16.899], [6.014, 2.672, 16.862], [2.0, 2.672, 16.862], [6.014, 5.34, 16.863], [2.0, 5.34, 16.863], [6.027, 8.02, 16.923], [1.988, 8.02, 16.923], [-0.006, 5.341, 18.899], [4.008, 5.342, 18.902], [-0.006, 8.02, 18.915], [4.008, 8.02, 18.917], [-0.006, 2.671, 18.899], [4.008, 2.67, 18.902], [6.015, 6.676, 18.919], [2.001, 6.676, 18.919], [6.015, 1.336, 18.919], [2.001, 1.336, 18.919], [6.014, 4.006, 18.898], [2.002, 4.006, 18.898], [6.015, 5.337, 20.932], [2.002, 5.337, 20.932], [6.015, 8.02, 20.932], [2.002, 8.02, 20.932], [6.015, 2.676, 20.932], [2.002, 2.676, 20.932], [4.008, 6.678, 20.935], [-0.005, 6.677, 20.934], [4.008, 1.335, 20.935], [-0.005, 1.335, 20.934], [4.008, 4.006, 20.935], [-0.005, 4.006, 20.932], [4.009, 5.34, 22.966], [-0.004, 5.34, 22.965], [4.009, 8.019, 22.947], [-0.005, 8.019, 22.946], [4.009, 2.672, 22.966], [-0.004, 2.672, 22.965], [2.002, 6.674, 22.949], [6.016, 6.674, 22.949], [2.002, 1.338, 22.949], [6.016, 1.338, 22.949], [2.002, 4.006, 22.972], [6.016, 4.006, 22.972]]}}, {"contact_face": "(100)", "contact_strains_percent": [0.5, 0.5], "area_angstrom2": 64.4, "formula": "Al39Co41Ge70", "electron_barrier_eV": 0.72, "hole_barrier_eV": -0.07, "interface_energy_J_per_m2": 1.36, "rough_electron_barriers_at_the_semiconductors_upper_and_lower_faces_from_the_field_in_its_middle_eV": [0.66, 0.77], "k_mesh": [4, 4, 1], "largest_force_eV_per_angstrom": 0.062, "relaxation_settled": true, "thickest_mixed_layer_angstrom": 1.4, "contact_atoms": 80, "contact_atoms_over_3.6_angstrom_from_the_semiconductors": 50, "structure_from_the_learned_potential": {"lattice_angstrom": [[8.027, 0.0, 0.0], [0.0, 8.027, 0.0], [-3.929, -3.91, 38.758]], "species": ["Co", "Co", "Co", "Co", "Co", "Co", "Co", "Co", "Al", "Al", "Al", "Al", "Al", "Al", "Al", "Al", "Co", "Co", "Co", "Co", "Co", "Co", "Co", "Co", "Ge", "Ge", "Ge", "Ge", "Ge", "Ge", "Ge", "Ge", "Ge", "Ge", "Ge", "Ge", "Ge", "Ge", "Ge", "Ge", "Ge", "Ge", "Ge", "Ge", "Ge", "Ge", "Ge", "Ge", "Ge", "Ge", "Ge", "Ge", "Ge", "Ge", "Ge", "Ge", "Ge", "Ge", "Ge", "Ge", "Ge", "Ge", "Ge", "Ge", "Ge", "Ge", "Ge", "Ge", "Ge", "Ge", "Ge", "Ge", "Ge", "Ge", "Ge", "Ge", "Ge", "Ge", "Ge", "Ge", "Ge", "Ge", "Ge", "Ge", "Ge", "Ge", "Ge", "Ge", "Ge", "Ge", "Ge", "Ge", "Ge", "Co", "Al", "Ge", "Al", "Al", "Al", "Al", "Al", "Al", "Co", "Co", "Co", "Co", "Co", "Co", "Co", "Co", "Al", "Al", "Al", "Al", "Al", "Al", "Al", "Al", "Co", "Co", "Co", "Co", "Co", "Co", "Co", "Co", "Al", "Al", "Al", "Al", "Al", "Al", "Al", "Al", "Co", "Co", "Co", "Co", "Co", "Co", "Co", "Co", "Al", "Al", "Al", "Al", "Al", "Al", "Al", "Al"], "cartesian_positions_angstrom": [[8.03, 6.024, -16.483], [8.03, 2.011, -16.483], [2.014, 8.031, -16.476], [6.019, 8.031, -16.478], [6.019, 4.018, -16.477], [2.014, 4.017, -16.476], [4.017, 2.011, -16.472], [4.017, 6.024, -16.472], [2.014, 2.011, -15.081], [6.019, 6.025, -15.081], [6.019, 2.011, -15.081], [2.014, 6.025, -15.081], [8.029, 4.018, -15.073], [8.029, 8.031, -15.073], [4.016, 8.031, -15.042], [4.016, 4.018, -15.042], [8.03, 2.01, -13.652], [8.03, 6.024, -13.652], [2.017, 8.031, -13.602], [6.017, 4.018, -13.602], [2.017, 4.018, -13.602], [6.017, 8.031, -13.602], [4.017, 6.024, -13.588], [4.017, 2.011, -13.587], [2.018, 2.012, -12.223], [6.017, 2.012, -12.224], [2.018, 6.026, -12.223], [6.016, 6.025, -12.224], [8.03, 4.018, -12.165], [8.029, 8.031, -12.165], [4.016, 8.031, -11.961], [4.015, 4.017, -11.961], [1.283, 2.015, -9.847], [1.283, 6.028, -9.847], [6.756, 6.03, -9.847], [6.757, 2.017, -9.847], [6.115, 8.036, -8.558], [1.923, 8.035, -8.557], [1.923, 4.022, -8.557], [6.115, 4.023, -8.558], [4.017, 8.03, -7.227], [4.018, 4.017, -7.227], [8.031, 4.018, -7.015], [8.031, 8.031, -7.015], [4.015, 6.023, -5.743], [4.015, 2.01, -5.743], [0.001, 6.024, -5.631], [0.001, 2.011, -5.631], [6.02, 2.007, -4.257], [6.02, 6.02, -4.257], [2.007, 2.007, -4.257], [2.007, 6.02, -4.257], [6.02, 4.013, -2.838], [6.02, 8.027, -2.838], [2.007, 4.013, -2.838], [2.007, 8.027, -2.838], [0.0, 0.0, -1.419], [0.0, 4.013, -1.419], [4.013, 0.0, -1.419], [4.013, 4.013, -1.419], [0.0, 2.007, 0.0], [0.0, 6.02, 0.0], [4.013, 2.007, 0.0], [4.013, 6.02, 0.0], [2.007, 6.02, 1.419], [2.007, 2.007, 1.419], [6.02, 6.02, 1.419], [6.02, 2.007, 1.419], [2.007, 8.027, 2.838], [2.007, 4.013, 2.838], [6.02, 8.027, 2.838], [6.02, 4.013, 2.838], [4.013, 4.013, 4.257], [4.013, 0.0, 4.257], [8.027, 4.013, 4.257], [8.027, 0.0, 4.257], [4.016, 6.005, 5.725], [3.996, 2.015, 5.646], [8.041, 6.014, 5.639], [8.014, 2.016, 5.738], [6.099, 5.987, 7.095], [5.928, 2.027, 7.119], [1.948, 5.996, 7.12], [2.062, 2.036, 7.136], [6.014, 8.01, 8.491], [2.076, 0.003, 8.503], [6.011, 4.011, 8.601], [1.991, 4.019, 8.64], [0.032, 0.385, 9.82], [4.055, 7.444, 9.88], [4.037, 4.889, 9.928], [7.787, 3.007, 10.107], [0.091, 5.93, 10.762], [1.827, 4.125, 10.979], [4.135, 0.096, 12.311], [2.106, 2.154, 12.338], [4.089, 4.127, 12.354], [0.088, 0.154, 12.385], [6.069, 6.072, 12.398], [6.155, 2.146, 12.399], [2.156, 6.116, 12.406], [0.012, 4.021, 12.516], [2.113, 0.14, 13.743], [4.109, 2.11, 13.753], [6.109, 0.108, 13.76], [0.08, 6.141, 13.769], [2.091, 4.107, 13.791], [4.11, 6.136, 13.828], [6.076, 4.11, 13.847], [0.1, 2.081, 13.882], [4.106, 0.114, 15.219], [2.094, 6.139, 15.221], [0.09, 0.092, 15.237], [6.109, 6.135, 15.237], [4.09, 4.117, 15.237], [6.1, 2.1, 15.242], [2.11, 2.11, 15.248], [0.082, 4.123, 15.253], [2.098, 0.106, 16.647], [0.09, 6.128, 16.646], [2.094, 4.123, 16.643], [0.09, 2.108, 16.662], [6.108, 0.104, 16.651], [4.099, 6.131, 16.651], [6.103, 4.12, 16.658], [4.102, 2.111, 16.65], [4.101, 0.106, 18.055], [2.095, 6.128, 18.053], [4.1, 4.122, 18.056], [2.094, 2.113, 18.057], [0.088, 0.106, 18.057], [6.106, 6.126, 18.055], [0.086, 4.119, 18.057], [6.109, 2.113, 18.058], [2.095, 0.106, 19.464], [0.089, 6.127, 19.465], [2.094, 4.121, 19.462], [0.089, 2.113, 19.468], [6.109, 0.106, 19.465], [4.101, 6.127, 19.464], [6.108, 4.12, 19.466], [4.101, 2.113, 19.463], [4.101, 0.107, 20.872], [2.094, 6.127, 20.87], [4.1, 4.12, 20.871], [2.094, 2.114, 20.87], [0.088, 0.107, 20.876], [6.108, 6.127, 20.871], [0.087, 4.12, 20.875], [6.108, 2.114, 20.871]]}, "structure_relaxed_in_r2scan": {"lattice_angstrom": [[8.027, 0.0, 0.0], [0.0, 8.027, 0.0], [-3.93, -3.909, 38.782]], "species": ["Co", "Co", "Co", "Co", "Co", "Co", "Co", "Co", "Al", "Al", "Al", "Al", "Al", "Al", "Al", "Al", "Co", "Co", "Co", "Co", "Co", "Co", "Co", "Co", "Ge", "Ge", "Ge", "Ge", "Ge", "Ge", "Ge", "Ge", "Ge", "Ge", "Ge", "Ge", "Ge", "Ge", "Ge", "Ge", "Ge", "Ge", "Ge", "Ge", "Ge", "Ge", "Ge", "Ge", "Ge", "Ge", "Ge", "Ge", "Ge", "Ge", "Ge", "Ge", "Ge", "Ge", "Ge", "Ge", "Ge", "Ge", "Ge", "Ge", "Ge", "Ge", "Ge", "Ge", "Ge", "Ge", "Ge", "Ge", "Ge", "Ge", "Ge", "Ge", "Ge", "Ge", "Ge", "Ge", "Ge", "Ge", "Ge", "Ge", "Ge", "Ge", "Ge", "Ge", "Ge", "Ge", "Ge", "Ge", "Ge", "Co", "Al", "Ge", "Al", "Al", "Al", "Al", "Al", "Al", "Co", "Co", "Co", "Co", "Co", "Co", "Co", "Co", "Al", "Al", "Al", "Al", "Al", "Al", "Al", "Al", "Co", "Co", "Co", "Co", "Co", "Co", "Co", "Co", "Al", "Al", "Al", "Al", "Al", "Al", "Al", "Al", "Co", "Co", "Co", "Co", "Co", "Co", "Co", "Co", "Al", "Al", "Al", "Al", "Al", "Al", "Al", "Al"], "cartesian_positions_angstrom": [[8.03, 6.025, -16.496], [8.03, 2.011, -16.496], [2.019, 8.031, -16.487], [6.015, 8.031, -16.487], [6.015, 4.018, -16.485], [2.019, 4.018, -16.486], [4.017, 2.012, -16.478], [4.017, 6.025, -16.478], [2.017, 2.011, -15.074], [6.017, 6.024, -15.073], [6.017, 2.011, -15.074], [2.017, 6.025, -15.074], [8.03, 4.018, -15.062], [8.03, 8.032, -15.062], [4.017, 8.031, -15.023], [4.017, 4.018, -15.022], [8.03, 2.011, -13.684], [8.03, 6.026, -13.684], [2.023, 8.031, -13.62], [6.011, 4.018, -13.617], [2.022, 4.018, -13.619], [6.011, 8.032, -13.619], [4.017, 6.024, -13.572], [4.018, 2.011, -13.573], [1.984, 2.011, -12.239], [6.05, 2.011, -12.238], [1.986, 6.025, -12.238], [6.048, 6.025, -12.238], [8.03, 4.018, -12.15], [8.03, 8.031, -12.146], [4.017, 8.032, -11.962], [4.017, 4.019, -11.961], [1.281, 2.01, -9.844], [1.281, 6.024, -9.844], [6.749, 6.024, -9.843], [6.749, 2.01, -9.843], [6.108, 8.03, -8.557], [1.922, 8.03, -8.557], [1.922, 4.017, -8.557], [6.108, 4.017, -8.557], [4.015, 8.029, -7.214], [4.015, 4.015, -7.214], [8.028, 4.016, -7.015], [8.028, 8.029, -7.015], [4.014, 6.021, -5.74], [4.014, 2.008, -5.74], [0.0, 6.022, -5.632], [0.0, 2.009, -5.632], [6.02, 2.007, -4.257], [6.02, 6.02, -4.257], [2.007, 2.007, -4.257], [2.007, 6.02, -4.257], [6.02, 4.013, -2.838], [6.02, 8.027, -2.838], [2.007, 4.013, -2.838], [2.007, 8.027, -2.838], [0.0, 0.0, -1.419], [0.0, 4.013, -1.419], [4.013, 0.0, -1.419], [4.013, 4.013, -1.419], [0.0, 2.007, 0.0], [0.0, 6.02, 0.0], [4.013, 2.007, 0.0], [4.013, 6.02, 0.0], [2.007, 6.02, 1.419], [2.007, 2.007, 1.419], [6.02, 6.02, 1.419], [6.02, 2.007, 1.419], [2.007, 8.027, 2.838], [2.007, 4.013, 2.838], [6.02, 8.027, 2.838], [6.02, 4.013, 2.838], [4.013, 4.013, 4.257], [4.013, 0.0, 4.257], [8.027, 4.013, 4.257], [8.027, 0.0, 4.257], [4.019, 6.004, 5.719], [3.992, 2.017, 5.643], [8.045, 6.014, 5.636], [8.02, 2.017, 5.734], [6.097, 5.984, 7.088], [5.936, 2.015, 7.1], [1.958, 6.006, 7.11], [2.058, 2.044, 7.141], [6.007, 8.002, 8.48], [2.088, -0.003, 8.498], [6.022, 3.995, 8.576], [2.06, 4.049, 8.626], [0.033, 0.386, 9.809], [4.058, 7.43, 9.897], [4.078, 4.856, 9.944], [7.728, 2.989, 10.172], [0.072, 5.892, 10.706], [1.788, 4.126, 10.977], [4.131, 0.095, 12.324], [2.089, 2.161, 12.352], [4.096, 4.144, 12.357], [0.084, 0.157, 12.383], [6.07, 6.075, 12.422], [6.158, 2.161, 12.392], [2.142, 6.113, 12.411], [0.003, 4.027, 12.538], [2.107, 0.141, 13.745], [4.106, 2.118, 13.741], [6.115, 0.111, 13.765], [0.086, 6.145, 13.784], [2.088, 4.113, 13.802], [4.103, 6.141, 13.833], [6.076, 4.123, 13.869], [0.11, 2.083, 13.893], [4.105, 0.118, 15.208], [2.095, 6.142, 15.218], [0.09, 0.098, 15.232], [6.105, 6.138, 15.237], [4.091, 4.12, 15.231], [6.098, 2.107, 15.234], [2.112, 2.114, 15.242], [0.079, 4.124, 15.256], [2.098, 0.109, 16.643], [0.09, 6.133, 16.645], [2.093, 4.126, 16.643], [0.089, 2.109, 16.666], [6.106, 0.109, 16.648], [4.095, 6.136, 16.652], [6.101, 4.121, 16.665], [4.101, 2.112, 16.649], [4.1, 0.108, 18.061], [2.094, 6.13, 18.06], [4.1, 4.125, 18.062], [2.093, 2.115, 18.064], [0.088, 0.108, 18.064], [6.105, 6.128, 18.062], [0.085, 4.121, 18.066], [6.108, 2.115, 18.066], [2.092, 0.108, 19.472], [0.087, 6.129, 19.474], [2.092, 4.123, 19.469], [0.088, 2.115, 19.477], [6.108, 0.108, 19.471], [4.099, 6.13, 19.471], [6.108, 4.122, 19.475], [4.099, 2.115, 19.47], [4.1, 0.109, 20.884], [2.093, 6.129, 20.882], [4.1, 4.123, 20.884], [2.093, 2.115, 20.882], [0.087, 0.109, 20.889], [6.106, 6.128, 20.882], [0.087, 4.122, 20.889], [6.107, 2.115, 20.883]]}}, {"contact_face": "(100)", "contact_strains_percent": [0.5, 0.5], "area_angstrom2": 80.5, "formula": "Al41Co40Ge84", "electron_barrier_eV": 0.71, "hole_barrier_eV": -0.05, "interface_energy_J_per_m2": 1.4, "rough_electron_barriers_at_the_semiconductors_upper_and_lower_faces_from_the_field_in_its_middle_eV": [0.55, 0.86], "k_mesh": [4, 4, 1], "largest_force_eV_per_angstrom": 0.111, "relaxation_settled": true, "thickest_mixed_layer_angstrom": 0.1, "contact_atoms": 81, "contact_atoms_over_3.6_angstrom_from_the_semiconductors": 42, "structure_from_the_learned_potential": {"lattice_angstrom": [[4.013, 8.027, 0.0], [-8.027, 4.013, 0.0], [-4.657, 0.129, 35.883]], "species": ["Al", "Al", "Al", "Al", "Al", "Al", "Al", "Al", "Al", "Al", "Co", "Co", "Co", "Co", "Co", "Co", "Co", "Co", "Co", "Co", "Al", "Ge", "Ge", "Al", "Al", "Ge", "Al", "Ge", "Al", "Ge", "Ge", "Ge", "Ge", "Ge", "Ge", "Ge", "Ge", "Ge", "Ge", "Ge", "Ge", "Ge", "Ge", "Ge", "Ge", "Ge", "Ge", "Ge", "Ge", "Ge", "Ge", "Ge", "Ge", "Ge", "Ge", "Ge", "Ge", "Ge", "Ge", "Ge", "Ge", "Ge", "Ge", "Ge", "Ge", "Ge", "Ge", "Ge", "Ge", "Ge", "Ge", "Ge", "Ge", "Ge", "Ge", "Ge", "Ge", "Ge", "Ge", "Ge", "Ge", "Ge", "Ge", "Ge", "Ge", "Ge", "Ge", "Ge", "Ge", "Ge", "Ge", "Ge", "Ge", "Ge", "Ge", "Ge", "Ge", "Ge", "Ge", "Ge", "Ge", "Ge", "Ge", "Ge", "Ge", "Ge", "Ge", "Ge", "Al", "Al", "Al", "Al", "Al", "Ge", "Al", "Co", "Co", "Co", "Co", "Co", "Co", "Co", "Co", "Co", "Co", "Al", "Al", "Al", "Al", "Al", "Al", "Al", "Al", "Al", "Al", "Co", "Co", "Co", "Co", "Co", "Co", "Co", "Co", "Co", "Co", "Al", "Al", "Al", "Al", "Al", "Al", "Al", "Al", "Al", "Al", "Co", "Co", "Co", "Co", "Co", "Co", "Co", "Co", "Co", "Co"], "cartesian_positions_angstrom": [[-6.664, 4.066, -15.139], [-3.861, 3.674, -15.139], [-1.044, 3.272, -15.131], [-3.055, 9.287, -15.115], [-0.258, 8.88, -15.117], [2.554, 8.473, -15.118], [-0.646, 6.078, -15.11], [-6.255, 6.894, -15.093], [-3.45, 6.487, -15.088], [2.158, 5.673, -15.069], [-2.676, 2.066, -13.759], [0.156, 1.656, -13.745], [-2.242, 4.856, -13.692], [-5.052, 5.256, -13.682], [-1.448, 10.498, -13.682], [-4.247, 10.899, -13.648], [-1.83, 7.684, -13.626], [0.933, 7.288, -13.62], [0.539, 4.468, -13.587], [-4.64, 8.091, -13.579], [-1.083, 3.175, -12.292], [-6.71, 4.137, -12.269], [-2.994, 9.289, -12.248], [2.543, 8.561, -12.259], [-6.258, 6.841, -12.235], [-3.825, 3.672, -12.212], [2.148, 5.718, -12.198], [-0.682, 6.027, -12.19], [-3.475, 6.426, -12.192], [-0.178, 8.938, -12.12], [-2.103, 6.08, -10.076], [-1.121, 1.985, -9.93], [-6.629, 6.111, -9.842], [-2.923, 9.974, -9.832], [2.575, 5.982, -9.762], [-1.942, 4.019, -8.68], [-6.104, 4.014, -8.621], [-2.054, 8.02, -8.574], [2.122, 8.061, -8.523], [2.005, 4.023, -8.399], [-4.008, 3.969, -7.26], [0.01, 8.091, -7.204], [-0.042, 4.117, -7.071], [-3.99, 7.923, -7.037], [-7.986, 4.022, -7.009], [0.001, 10.054, -5.725], [-4.011, 5.913, -5.686], [-4.007, 9.991, -5.662], [0.0, 2.064, -5.667], [-0.004, 6.116, -5.687], [2.007, 6.02, -4.257], [-2.007, 2.007, -4.257], [-2.007, 6.02, -4.257], [-2.007, 10.033, -4.257], [-6.02, 6.02, -4.257], [2.007, 8.027, -2.838], [-2.007, 4.013, -2.838], [-2.007, 8.027, -2.838], [-6.02, 4.013, -2.838], [-6.02, 8.027, -2.838], [-4.013, 8.027, -1.419], [0.0, 0.0, -1.419], [0.0, 4.013, -1.419], [0.0, 8.027, -1.419], [-4.013, 4.013, -1.419], [-4.013, 10.033, 0.0], [0.0, 2.007, 0.0], [0.0, 6.02, 0.0], [0.0, 10.033, 0.0], [-4.013, 6.02, 0.0], [-2.007, 6.02, 1.419], [-2.007, 10.033, 1.419], [-6.02, 6.02, 1.419], [2.007, 6.02, 1.419], [-2.007, 2.007, 1.419], [-2.007, 8.027, 2.838], [-6.02, 4.013, 2.838], [-6.02, 8.027, 2.838], [2.007, 8.027, 2.838], [-2.007, 4.013, 2.838], [0.0, 4.013, 4.257], [0.0, 8.027, 4.257], [-4.013, 4.013, 4.257], [-4.013, 8.027, 4.257], [0.0, 0.0, 4.257], [-0.113, 6.012, 5.686], [0.061, 10.038, 5.663], [-4.013, 6.018, 5.73], [-4.067, 10.031, 5.662], [0.083, 2.012, 5.69], [-1.999, 10.032, 6.989], [1.892, 5.993, 7.044], [-1.91, 2.046, 7.082], [-5.98, 6.016, 7.218], [-2.064, 6.008, 7.25], [1.992, 8.018, 8.408], [-6.031, 3.909, 8.545], [-2.026, 8.13, 8.556], [-6.005, 8.084, 8.602], [-2.042, 3.954, 8.681], [-4.09, 11.423, 9.784], [0.043, 8.6, 9.819], [-4.02, 8.894, 9.878], [-4.05, 3.084, 9.935], [0.022, 4.013, 10.092], [-2.58, 5.889, 12.134], [-0.015, 2.556, 12.18], [0.331, 5.416, 12.201], [3.561, 7.784, 12.217], [0.65, 8.207, 12.222], [-5.666, 3.41, 12.267], [-2.119, 8.626, 12.296], [-4.826, 8.945, 12.288], [-2.99, 3.041, 12.3], [-5.243, 6.196, 12.395], [-1.692, 1.418, 13.557], [1.914, 6.59, 13.588], [-1.297, 4.202, 13.61], [-0.909, 6.978, 13.65], [-6.902, 5.011, 13.652], [1.505, 3.798, 13.658], [-3.279, 10.224, 13.696], [-0.491, 9.824, 13.715], [-4.082, 4.602, 13.761], [-3.681, 7.4, 13.774], [3.512, 7.818, 15.084], [0.725, 8.206, 15.088], [-0.1, 2.6, 15.114], [0.31, 5.4, 15.118], [-4.908, 9.028, 15.123], [-5.709, 3.401, 15.139], [-2.085, 8.612, 15.142], [-2.478, 5.792, 15.144], [-2.883, 2.988, 15.146], [-5.314, 6.213, 15.158], [1.511, 3.803, 16.536], [-6.919, 5.005, 16.528], [-3.302, 10.225, 16.536], [-3.697, 7.411, 16.555], [-1.288, 4.197, 16.548], [-1.689, 1.388, 16.521], [1.916, 6.613, 16.516], [-4.097, 4.601, 16.557], [-0.482, 9.812, 16.54], [-0.884, 7.003, 16.537], [-4.906, 9.015, 17.942], [-5.307, 6.207, 17.952], [-5.706, 3.398, 17.946], [-2.093, 8.615, 17.949], [0.314, 5.404, 17.948], [-0.088, 2.596, 17.95], [3.523, 7.813, 17.934], [-2.493, 5.805, 17.961], [-2.895, 2.995, 17.955], [0.716, 8.213, 17.938], [1.516, 3.798, 19.358], [-6.91, 5.007, 19.348], [-3.304, 10.217, 19.338], [-3.701, 7.405, 19.366], [-1.29, 4.201, 19.38], [-1.688, 1.395, 19.351], [1.917, 6.606, 19.34], [-4.094, 4.604, 19.374], [-0.484, 9.819, 19.346], [-0.894, 7.003, 19.36]]}, "structure_relaxed_in_r2scan": {"lattice_angstrom": [[4.013, 8.027, 0.0], [-8.027, 4.013, 0.0], [-4.659, 0.14, 35.86]], "species": ["Al", "Al", "Al", "Al", "Al", "Al", "Al", "Al", "Al", "Al", "Co", "Co", "Co", "Co", "Co", "Co", "Co", "Co", "Co", "Co", "Al", "Ge", "Ge", "Al", "Al", "Ge", "Al", "Ge", "Al", "Ge", "Ge", "Ge", "Ge", "Ge", "Ge", "Ge", "Ge", "Ge", "Ge", "Ge", "Ge", "Ge", "Ge", "Ge", "Ge", "Ge", "Ge", "Ge", "Ge", "Ge", "Ge", "Ge", "Ge", "Ge", "Ge", "Ge", "Ge", "Ge", "Ge", "Ge", "Ge", "Ge", "Ge", "Ge", "Ge", "Ge", "Ge", "Ge", "Ge", "Ge", "Ge", "Ge", "Ge", "Ge", "Ge", "Ge", "Ge", "Ge", "Ge", "Ge", "Ge", "Ge", "Ge", "Ge", "Ge", "Ge", "Ge", "Ge", "Ge", "Ge", "Ge", "Ge", "Ge", "Ge", "Ge", "Ge", "Ge", "Ge", "Ge", "Ge", "Ge", "Ge", "Ge", "Ge", "Ge", "Ge", "Ge", "Ge", "Al", "Al", "Al", "Al", "Al", "Ge", "Al", "Co", "Co", "Co", "Co", "Co", "Co", "Co", "Co", "Co", "Co", "Al", "Al", "Al", "Al", "Al", "Al", "Al", "Al", "Al", "Al", "Co", "Co", "Co", "Co", "Co", "Co", "Co", "Co", "Co", "Co", "Al", "Al", "Al", "Al", "Al", "Al", "Al", "Al", "Al", "Al", "Co", "Co", "Co", "Co", "Co", "Co", "Co", "Co", "Co", "Co"], "cartesian_positions_angstrom": [[-6.662, 4.056, -15.121], [-3.864, 3.668, -15.115], [-1.055, 3.26, -15.116], [-3.052, 9.283, -15.097], [-0.264, 8.874, -15.096], [2.548, 8.471, -15.104], [-0.653, 6.071, -15.088], [-6.251, 6.882, -15.074], [-3.451, 6.477, -15.069], [2.154, 5.67, -15.048], [-2.695, 2.056, -13.75], [0.157, 1.654, -13.748], [-2.239, 4.848, -13.679], [-5.047, 5.238, -13.671], [-1.448, 10.494, -13.673], [-4.257, 10.891, -13.653], [-1.831, 7.687, -13.615], [0.917, 7.282, -13.603], [0.536, 4.459, -13.582], [-4.637, 8.089, -13.571], [-1.105, 3.169, -12.29], [-6.711, 4.126, -12.238], [-2.999, 9.297, -12.239], [2.556, 8.557, -12.265], [-6.266, 6.822, -12.221], [-3.845, 3.657, -12.105], [2.149, 5.705, -12.175], [-0.691, 6.039, -12.178], [-3.478, 6.407, -12.185], [-0.172, 8.945, -12.032], [-2.137, 6.08, -10.059], [-1.14, 1.991, -9.917], [-6.631, 6.117, -9.822], [-2.931, 9.966, -9.814], [2.566, 5.964, -9.739], [-1.941, 4.025, -8.652], [-6.105, 4.011, -8.626], [-2.053, 8.026, -8.551], [2.118, 8.045, -8.516], [2.009, 4.005, -8.374], [-4.013, 3.968, -7.245], [0.009, 8.096, -7.188], [-0.036, 4.111, -7.06], [-3.987, 7.924, -7.02], [-7.985, 4.022, -7.017], [0.003, 10.055, -5.713], [-4.009, 5.92, -5.676], [-4.01, 9.994, -5.664], [-0.002, 2.059, -5.668], [-0.006, 6.109, -5.683], [2.007, 6.02, -4.257], [-2.007, 2.007, -4.257], [-2.007, 6.02, -4.257], [-2.007, 10.033, -4.257], [-6.02, 6.02, -4.257], [2.007, 8.027, -2.838], [-2.007, 4.013, -2.838], [-2.007, 8.027, -2.838], [-6.02, 4.013, -2.838], [-6.02, 8.027, -2.838], [-4.013, 8.027, -1.419], [0.0, 0.0, -1.419], [0.0, 4.013, -1.419], [0.0, 8.027, -1.419], [-4.013, 4.013, -1.419], [-4.013, 10.033, 0.0], [0.0, 2.007, 0.0], [0.0, 6.02, 0.0], [0.0, 10.033, 0.0], [-4.013, 6.02, 0.0], [-2.007, 6.02, 1.419], [-2.007, 10.033, 1.419], [-6.02, 6.02, 1.419], [2.007, 6.02, 1.419], [-2.007, 2.007, 1.419], [-2.007, 8.027, 2.838], [-6.02, 4.013, 2.838], [-6.02, 8.027, 2.838], [2.007, 8.027, 2.838], [-2.007, 4.013, 2.838], [0.0, 4.013, 4.257], [0.0, 8.027, 4.257], [-4.013, 4.013, 4.257], [-4.013, 8.027, 4.257], [0.0, 0.0, 4.257], [-0.1, 6.015, 5.677], [0.055, 10.038, 5.672], [-4.007, 6.018, 5.72], [-4.05, 10.032, 5.677], [0.089, 2.008, 5.675], [-1.985, 10.025, 7.038], [1.901, 5.993, 7.033], [-1.898, 2.038, 7.051], [-5.972, 6.008, 7.208], [-2.056, 6.021, 7.231], [2.007, 8.02, 8.376], [-6.032, 3.919, 8.592], [-2.01, 8.121, 8.593], [-6.012, 8.075, 8.574], [-2.002, 3.954, 8.621], [-4.11, 11.401, 9.773], [0.089, 8.6, 9.796], [-4.042, 8.865, 9.868], [-3.957, 3.088, 9.909], [0.03, 4.019, 10.09], [-2.601, 5.898, 12.024], [-0.029, 2.558, 12.166], [0.325, 5.428, 12.192], [3.546, 7.802, 12.194], [0.642, 8.211, 12.199], [-5.684, 3.396, 12.305], [-2.123, 8.623, 12.333], [-4.826, 8.96, 12.275], [-3.018, 3.044, 12.28], [-5.232, 6.21, 12.417], [-1.709, 1.434, 13.535], [1.912, 6.597, 13.571], [-1.323, 4.203, 13.556], [-0.92, 6.958, 13.616], [-6.91, 5.02, 13.629], [1.493, 3.807, 13.627], [-3.289, 10.233, 13.687], [-0.496, 9.821, 13.713], [-4.085, 4.608, 13.749], [-3.678, 7.404, 13.767], [3.502, 7.826, 15.058], [0.714, 8.204, 15.062], [-0.109, 2.612, 15.08], [0.301, 5.4, 15.088], [-4.914, 9.024, 15.098], [-5.712, 3.408, 15.122], [-2.088, 8.612, 15.13], [-2.483, 5.796, 15.114], [-2.887, 2.996, 15.125], [-5.317, 6.217, 15.143], [1.501, 3.806, 16.512], [-6.929, 5.01, 16.503], [-3.311, 10.232, 16.511], [-3.701, 7.415, 16.547], [-1.294, 4.204, 16.527], [-1.694, 1.394, 16.493], [1.912, 6.616, 16.487], [-4.101, 4.605, 16.546], [-0.485, 9.815, 16.519], [-0.889, 7.002, 16.518], [-4.912, 9.018, 17.924], [-5.313, 6.211, 17.939], [-5.711, 3.4, 17.929], [-2.096, 8.619, 17.934], [0.31, 5.408, 17.931], [-0.095, 2.6, 17.931], [3.515, 7.818, 17.916], [-2.498, 5.808, 17.947], [-2.897, 2.998, 17.941], [0.713, 8.216, 17.919], [1.51, 3.8, 19.344], [-6.915, 5.01, 19.33], [-3.311, 10.222, 19.312], [-3.707, 7.409, 19.354], [-1.295, 4.208, 19.369], [-1.691, 1.4, 19.332], [1.914, 6.61, 19.319], [-4.099, 4.609, 19.368], [-0.487, 9.824, 19.328], [-0.9, 7.007, 19.344]]}}], "notes_on_the_results": {"notes": ["at hole barriers under 0.02 eV the Fermi level is inside r²SCAN's own valence band, whose holes may hold the barrier up", "the search could add or remove atoms at the chemical potentials given, as if from a reservoir, and the interface energy includes what that gained; had the two crystals been their only source, with pure elements left over, the same cells would give 1.33 J/m², or less if those elements reacted in turn"]}, "run_times": ["structure search with the learned potential PET-MAD, 5 runs (143 to 165 atoms): 808 to 1,118 s each on 16 vCPUs (AMD EPYC).", "r²SCAN relaxation in our DFT code, 3 runs (148 to 165 atoms): 123 to 154 s each on 16 vCPUs (AMD EPYC).", "r²SCAN single point in our DFT code (148 atoms): 944 s on 16 vCPUs (AMD EPYC).", "r²SCAN single point in our DFT code (150 atoms): 216 s on 16 vCPUs (AMD EPYC).", "r²SCAN single point in our DFT code (165 atoms): 239 s on 60 vCPUs (AMD EPYC)."]}